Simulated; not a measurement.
{"fragment": "SiOCH3", "formula": "SiCH3O", "face": "HfSi(210)", "about": "Part of a network of reactions for the thermal atomic layer deposition of HfSi on itself. The slab was cut from the crystal at rev-vdW-DF2's lattice (a = 6.878, b = 3.778, c = 5.234 Å), and is 6.0 Å thick, with its lowest 42% of atoms held and Si outermost. In rev-vdW-DF2 it had the lowest surface energy of 39 endings of 9 low-index faces that aren't polar, each in its smallest cell, at chemical potentials midway between those of the film's equilibria with its two neighbouring solids. In rev-vdW-DF2's tests of this slab with Cl, CO and an adatom, a finer k-mesh than the energies' moved an energy of adsorption by up to 0.004 eV (0.2%), a wider cell (where the site was the same) by 0.009 eV (0.5%), and more held layers by 0.07 eV (4.1%), where the percentages are of those energies' mean size.", "method": "Plane-wave PAW DFT. rev-vdW-DF2 made the structures and vibrations, from starts that learned potentials proposed, and r²SCAN+rVV10, optB88-vdW and RPBE are single points on those structures. optB88-vdW is close kin to rev-vdW-DF2, so their agreement shows little, and RPBE has no dispersion, so it binds large fragments too weakly. A star marks what is adsorbed. Each fragment is alone in its cell on a clean face, where a film that grows is crowded and rough. Energies are electronic, with no zero-point energy unless they say so. The slab is Hf24Si24, with its lowest 20 atoms held, in a cell of 1.07 nm² by 22.5 Å, with a dipole correction. Its k-mesh is 2×2 shifted for structures and 3×3 for energies, which are extrapolated from a Gaussian smearing of 0.2 eV. Each energy had a search for lower electronic states. rev-vdW-DF2's also tested for a magnet, and the other methods have spin only where it found one. Free molecules and solids were relaxed in rev-vdW-DF2 too, in cells and meshes of their own, and each method has one cutoff for them and the slab. Atoms count as bonded within 1.22 times the sum of their covalent radii plus 0.1 Å, and hollows of different stacking aren't told apart. Wavenumbers are with the slab held still, so by the reduced mass the stretch of a bond to one of its atoms is too low, by up to about half where that atom is much the lighter.", "search": "The learned potential PET-MAD relaxed 112 starts, which were made by docking it at random sites. It then tried 64 changes to the lowest. Another learned potential relaxed 144 more starts. DFT relaxed 5 of the proposed structures.", "known_errors": ["Against 9 binding energies of H, O and small molecules on Ru, Rh and Ir, derived from measurements, the mean absolute error was 0.33 eV (29% of the mean size) in rev-vdW-DF2, 0.49 (43%) in r²SCAN+rVV10, 0.33 (29%) in optB88-vdW and 0.29 (25%) in RPBE. In rev-vdW-DF2, all of them were too strong. RPBE's error is mostly that of NH₃ and two alkanes, which it binds too weakly or not at all. In rev-vdW-DF2, 7 differences between them of over 0.2 eV (0.61 on average) were 25% off, and 100% had the right sign. So rev-vdW-DF2 missed our pass mark (0.2 eV and 25%, with differences under 50% off and 85% right in sign). Trends between faces are barely tested. No measured case had a halogen, a precursor or a large ligand, or was on Mo or a compound.", "A random 75 early fragments were searched again, about three times as hard and from another seed. In rev-vdW-DF2 that found a state over 0.1 eV lower (3% of a mean formation energy) in 6 of them, by at most 0.8 eV. The larger ones among them had had about 50 to 65 starts on PET-MAD, where later ones have 112."], "first_starts_that_became_something_else_on_PET-MAD": {"CH3O* + Si*": 1}, "formation_energy_eV": {"reaction": "CH4(g) + H2O(g) + SiH4(g) → SiOCH3* + 3.5 H2(g)", "rev-vdW-DF2": -0.21, "r²SCAN+rVV10": 0.02, "optB88-vdW": -0.24, "RPBE": 0.78, "range": "1.02 eV, 326% of their mean size (0.26 eV without RPBE)", "signs": "differ, but only by RPBE's"}, "in_rev-vdW-DF2": {"bonded": "O to 1 Hf; Si to 2 Hf and 1 Si", "bonds_to_the_slab_Å": {"O5–Hf(s)": [2.15], "Si6–Si(s)": [2.44], "Si6–Hf(s)": [2.74, 2.9]}, "own_bonds_Å": {"C1–H2": 1.1, "C1–H3": 1.1, "C1–H4": 1.1, "C1–O5": 1.44, "O5–Si6": 1.82}, "bader_charge_e": -0.45, "bader_charges_e": {"C1": 0.46, "H2": 0.04, "H3": 0.03, "H4": 0.02, "O5": -1.34, "Si6": 0.35}, "work_function_eV": {"clean": 4.4, "with_it": 4.12}, "d_band_centre_of_the_bonded_atoms_when_clean_eV": 1.42, "largest_move_of_a_slab_atom_Å": 0.18, "wavenumbers_cm-1": "66 118 126 147 180 250 258 361 477 996 1133 1147 1412 1430 1441 2923 3001 3025", "poses_and_their_eV_above_it_on_the_structures_mesh": [["O to 1 Hf; Si to 2 Hf and 1 Si", 0.0], ["O to 1 Hf; Si to 2 Hf and 1 Si", 0.13], ["O to 1 Hf; Si to 3 Hf and 1 Si", 0.19], ["O to 1 Hf; Si to 2 Hf and 2 Si", 0.42]], "structure_Å": "C1 0.00 0.00 2.90; H2 -1.09 -0.14 2.86; H3 0.41 -0.40 3.84; H4 0.24 1.07 2.82; O5 0.57 -0.73 1.80; Si6 2.37 -0.89 1.59; Hf(s) 0.20 -0.51 -0.31; Hf(s) 3.18 -1.87 -0.84; Si(s) 2.52 0.98 0.03"}, "run_times": ["a search for a fragment's poses with the learned potential PET-MAD (54 atoms): 225 s on 16 vCPUs (AMD EPYC).", "relaxations with a learned potential, and not DFT (54 atoms): 34 s on one shared H100.", "rev-vdW-DF2 relaxation of a slab, 6 runs (48 to 54 atoms): 69 to 170 s each on 16 vCPUs (AMD EPYC, Intel Xeon).", "rev-vdW-DF2 single point on a slab, with a search for lower electronic states, 3 runs (48 to 54 atoms): 25 to 248 s each on 16 vCPUs (AMD EPYC, Intel Xeon).", "r²SCAN+rVV10 single point on a slab, with a search for lower electronic states, 2 runs (48 to 54 atoms): 90 to 214 s each on 16 vCPUs (AMD EPYC, Intel Xeon).", "optB88-vdW single point on a slab, with a search for lower electronic states, 2 runs (48 to 54 atoms): 38 to 50 s each on 16 vCPUs (AMD EPYC).", "RPBE single point on a slab, with a search for lower electronic states, 2 runs (48 to 54 atoms): 24 to 62 s each on 16 vCPUs (AMD EPYC, Intel Xeon).", "rev-vdW-DF2 force constants of an adsorbate by finite differences in the DFT code (54 atoms): 780 s on 16 vCPUs (AMD EPYC)."]}